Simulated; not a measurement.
{"formula": "Cs3TlFe2Cl8", "space_group": "C2", "property": "refractive index and optical absorption", "method": {"name": "r²SCAN+U+rVV10 by independent particles, moved to HSE06's gap, without excitons, local fields, phonons or spin–orbit coupling", "program": "dft", "known_error": "We have no test on magnets, and in our tests on 54 other crystals with direct gaps over 1.2 eV, it missed the refractive index measured below the gap by 3% on average."}, "notes": ["In a magnet one shift for all transitions is crude, and those within an ion's own shell, which colour many such crystals, are missing. If p, d or f levels of Tl form a band edge, spin–orbit coupling mixes them, which can brighten a weak or forbidden transition, though not one that parity forbids, and can shrink the spread between polarisations.", "The onsets share the error of HSE06's gap. In our tests on 44 magnetic insulators of 3d metals, HSE06 missed the measured gap, mostly an edge of absorption, by 0.7 eV on average, and was usually too wide.", "Coordinates of k are in the reciprocal axes of the conventional cell.", "The remaining notes are on the crystal's structure and ground state.", "In our tests on five chlorides and bromides, the gap in r²SCAN with a U was up to 1.5 eV too narrow.", "r²SCAN+U+rVV10 can choose the wrong magnetic order, or give one to a crystal that really has none.", "With a U, an order of the d orbitals can distort a crystal far more than it really does."], "caution": "Some of these results are doubtful; see the notes after them.", "values": {"refractive_index_at_long_wavelengths": 1.73, "electronic_permittivity": 2.98, "refractive_index_at_589_nm": 1.76, "refractive_index_at_589_nm_by_polarisation": {"at 5° from a": 1.75, "along b": 1.76, "nearly perpendicular to the ab plane": 1.77}, "birefringence_at_long_wavelengths": 0.012, "birefringence_at_589_nm": 0.013, "abbe_number": 31, "onset_of_direct_absorption_at_1_per_μm_eV": 3.84, "onset_above_band_gap_eV": 0.04, "onset_of_direct_absorption_at_10_per_μm_eV": 4.69, "direct_absorption_at_589_nm_per_μm": 0, "efficiency_of_an_ideal_solar_cell_0.5_μm_thick_by_direct_absorption_percent": 0.1}, "structure": {"cell": {"a": 12.868, "b": 7.475, "c": 9.431, "beta": 91.54}, "sites": [["Cs", "2a", 0, 0, 0], ["Cs", "4c", 0.1762, 0.5542, 0.3417], ["Tl", "2b", 0, 0.1107, 0.5], ["Fe", "4c", 0.1676, 0.574, 0.813], ["Cl", "4c", 0.0494, 0.3475, 0.7779], ["Cl", "4c", 0.0822, 0.801, 0.6745], ["Cl", "4c", 0.1878, 0.0205, 0.3269], ["Cl", "4c", 0.2244, 0.7239, 0.0106]], "relaxed_in": "r²SCAN+U+rVV10 (U = 2.5 eV on Fe)", "starting_structure": "a calculated one from the Alexandria database"}, "ground_state": {"method": "r²SCAN+U+rVV10", "program": "dft", "energy_above_hull_meV_per_atom": 58, "magnetic_order": "antiferromagnetic"}, "notes_on_the_results": {"notes": ["Every transition is moved up by 0.75 eV, which makes the least direct gap 3.83 eV, as in HSE06. The band gap in HSE06 is 3.80 eV, and without phonons nothing is absorbed between the two.", "The transition across r²SCAN+U+rVV10's least direct gap, at the zone-boundary point k = (0.5, 0.5, 0), is weak: its Kane energy 2|p|²/m is 0.03 eV, as a mean over polarisations. The first transition at that point whose mean Kane energy is 1 eV or more lies 2.15 eV higher.", "Some polarisation reaches 1 per μm at 3.83 eV, but from 4.37 to 4.62 eV none does, and only at 4.65 eV do they all. The first polarisation lies at 44° from a and the last at 44° from a, 88° apart. In between, the strongest absorption falls back to 0.00 per μm, at 4.51 eV.", "Up to 11 eV, the mean ε₂, smoothed by 0.1 eV, has peaks of 0.48 at 4.8 eV, 2.3 at 6.3 eV and 3.1 at 10.4 eV.", "A weaker band lies below the main absorption, and the onset at 1 per μm may be either's.", "The remaining notes are on the crystal's structure and ground state.", "The crystal's relaxation moved far from the starting structure.", "The crystal's relaxation began in space group P-3m1 with 14 atoms in the primitive cell, and didn't keep that symmetry."]}, "run_times": {"this_property": ["HSE06 single point with band energies (14 atoms, 18 k-points, bands at 4 k-points, spin-polarised): 1.8 min on 16 vCPUs (Intel Xeon).", "r²SCAN+U+rVV10 single point with independent-particle optics (14 atoms, 84 k-points, 42-point k-mesh for the optics, 153 bands, k·p interpolation between the k-points, spin-polarised): 4.0 min on 16 vCPUs (Intel Xeon).", "r²SCAN+U+rVV10 single point with independent-particle optics (14 atoms, 84 k-points, 1 k-point for the optics, 43 empty bands, spin-polarised): 3.2 min on 16 vCPUs (Intel Xeon).", "Together these used 2.4 vCPU-hours."]}}